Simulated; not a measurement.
{"formula": "Nb2Mn4Si5", "space_group": "Ibam", "property": "relaxed structure and formation energy", "method": {"name": "r²SCAN", "program": "dft", "known_error": "On magnetic metals in our tests, it missed measured formation enthalpies by 0.08 eV per atom and volumes by 2% on average. Its competing phases and elements may have used any of our builds. Put on one zero, their energies agreed within 0.13 meV per atom in nine of ten, but about one magnetic run in fifty ended in another state."}, "notes": ["A learned potential took the relaxation's first steps, and DFT finished it. No distortion of lower symmetry was looked for, except any that an order of spins or orbitals brings, so the crystal may be unstable against one.", "The hull is built from a list of measured and predicted phases of these elements, in the same method. Most of those were relaxed by a learned potential and then loosely by DFT, which in a few left the potential's cell as it was.", "In our tests the cohesive energies of 22 transition metals missed by 0.4 eV per atom on average, and a compound carries its elements' errors in proportion.", "The states at the Fermi level are averaged over about 0.1 eV.", "A label such as Mn1 counts that element's sites, in the structure's order.", "The formation energy is relative to bcc Nb, antiferromagnetic δ-Mn (lower in r²SCAN than its usual form) and diamond Si.", "Our list of phases has no other structure of this formula, so none was compared.", "r²SCAN can give a metal moments that are too large, or that the real one lacks, and can choose the wrong order."], "structure": {"cell": {"a": 7.478, "b": 15.674, "c": 4.971}, "sites": [["Nb", "8j", 0.118, 0.1402, 0], ["Mn", "8g", 0, 0.3078, 0.25], ["Mn", "8j", 0.2447, 0.4394, 0], ["Si", "4a", 0, 0, 0.25], ["Si", "8j", 0.0775, 0.5666, 0], ["Si", "8j", 0.2061, 0.7878, 0]], "relaxed_in": "r²SCAN", "before_relaxation": {"source": "a guess, made by putting other elements into another crystal's structure, and relaxing or resizing it with learned potentials", "space_group": "Ibam", "cell": {"a": 7.452, "b": 15.743, "c": 4.945}, "sites": [["Nb", "8j", 0.1188, 0.1413, 0], ["Mn", "8g", 0, 0.3085, 0.25], ["Mn", "8j", 0.2448, 0.4387, 0], ["Si", "4a", 0, 0, 0.25], ["Si", "8j", 0.0779, 0.5662, 0], ["Si", "8j", 0.2056, 0.787, 0]]}}, "values": {"formation_energy_eV_per_atom": -0.508, "energy_above_hull_meV_per_atom": 0, "cohesive_energy_eV_per_atom": 4.97, "band_gap_eV": 0.0, "states_at_fermi_level_per_eV_per_atom": 0.41, "unenhanced_sommerfeld_coefficient_mJ_per_K2_per_mol_of_atoms": 0.98, "density_g_per_cm3": 6.22, "volume_Å3_per_atom": 13.24, "magnetic_order": "antiferromagnetic", "kind_of_order_is_decided_in_this_method": true, "net_moment_μB_per_formula_unit": 0.0, "dimensions_of_bonding": 3, "is_polar": false, "nearest_neighbours_Å": {"Mn–Si": 2.35, "Nb–Si": 2.55}, "neighbours": {"Nb": "7 Si at 2.55 to 2.81 Å, 8 Mn at 2.96 to 3.31 Å and 2 Nb at 3.05 Å", "Mn1": "6 Si (2 at 2.40, 2 at 2.48 and 2 at 2.54 Å), 4 Mn (2 at 2.49 and 2 at 3.02 Å) and 4 Nb (2 at 3.04 and 2 at 3.22 Å)", "Mn2": "7 Si (5 at 2.35 to 2.47 and 2 at 2.78 Å), 3 Nb (2 at 2.96 and 1 at 3.06 Å) and 2 Mn at 3.02 Å", "Si1": "4 Mn at 2.47 Å, 2 Si at 2.49 Å and 4 Nb at 2.67 Å", "Si2": "6 Mn (4 at 2.35 to 2.41 and 2 at 2.78 Å), 3 Si (1 at 2.39 and 2 at 2.74 Å) and 1 Nb at 2.55 Å", "Si3": "5 Mn (1 at 2.41, 2 at 2.48 and 2 at 2.54 Å), 4 Nb (1 at 2.66, 1 at 2.67 and 2 at 2.81 Å) and 2 Si at 2.83 Å"}, "lowest_mixture_of_other_formulas": [{"formula": "Mn5Si3", "space_group": "P6_3/mcm", "share_of_atoms": 0.455, "formation_energy_eV_per_atom": -0.378, "structure_is_from": "the Materials Project"}, {"formula": "NbSi2", "space_group": "P6_422", "share_of_atoms": 0.307, "formation_energy_eV_per_atom": -0.535, "structure_is_from": "the Materials Project"}, {"formula": "NbMnSi", "space_group": "Pnma", "share_of_atoms": 0.239, "formation_energy_eV_per_atom": -0.61, "structure_is_by_analogy": true}], "energy_above_that_mixture_meV_per_atom": -26}, "notes_on_the_results": {"notes": ["The relaxed crystal is itself among the listed phases, and the Materials Project or the COD lists a sample in its space group."]}, "run_times": {"relaxation_and_ground_state": ["The learned potential PET-OMat, first guess at the structure, which DFT may not use (22 atoms): 10 s on 4 vCPUs (AMD EPYC).", "r²SCAN single point (22 atoms, 45 k-points, spin-polarised): 23 s on 4 vCPUs (Intel Xeon).", "r²SCAN single point, 52 runs: from 7 s (22 atoms, 135 k-points, spin-polarised, light settings) to 4.0 min (44 atoms, 120 k-points, spin-polarised, light settings) on 16 vCPUs, summing to 36 min.", "r²SCAN relaxation, 3 runs (22 atoms, 135 k-points, spin-polarised): from 18 s to 88 s (both of those: 6 steps) on 16 vCPUs, summing to 2.6 min.", "r²SCAN single point, 2 runs (22 atoms, 160 k-points, spin-polarised, light settings): 5.7 to 7.2 min each on 32 vCPUs (Intel Xeon).", "r²SCAN single point with band energies (22 atoms, 320 k-points, bands at 162 k-points, spin-polarised): 62 s on 16 vCPUs (AMD EPYC).", "Together these used 18 vCPU-hours."]}}